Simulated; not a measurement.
{"material": "amorphous W₆₅Si₃₅", "nominal_atomic_percent": {"Si": 35.0, "W": 65.0}, "how_its_cells_were_made": "The learned potential PET-MAD-S 1.6 cooled 6 melts of about 100 atoms (starting temperature 2800 to 3200 K) at 31 to 35 K/ps, with its pressure corrected to DFT's, to 45% of their starting temperature, and then to 300 K in a few ps. VASP, in r²SCAN at one k-point, without spin, then relaxed each glass's atoms and volume at 0 K. So fast a quench leaves more disorder than a real glass has, and the composition may really crystallise or unmix.", "cell": "Number 1 of 5. One cell's values scatter about the glass's.", "atoms_in_the_cell": {"Si": 35, "W": 65}, "structure": {"method": "A learned potential's quench, relaxed in r²SCAN by VASP.", "cubic_cell_side_angstrom": 11.469, "positions_angstrom": {"Si": [[5.57, 1.78, 4.21], [6.0, 8.02, 7.02], [9.23, 11.33, 4.27], [2.07, 2.43, 10.09], [5.77, 3.69, 0.97], [9.38, 9.22, 7.68], [0.58, 8.8, 10.24], [0.45, 7.69, 1.35], [6.14, 10.6, 1.6], [8.03, 11.04, 8.76], [1.56, 5.24, 7.31], [7.33, 8.52, 4.8], [2.45, 0.31, 6.59], [9.68, 11.27, 0.66], [7.38, 6.12, 3.34], [1.0, 9.05, 4.98], [1.64, 11.05, 2.93], [7.68, 3.19, 7.7], [5.32, 3.91, 8.78], [3.52, 2.51, 5.29], [3.26, 9.36, 7.82], [3.87, 9.23, 4.44], [0.27, 5.57, 10.02], [10.15, 3.79, 10.57], [0.69, 3.05, 1.17], [3.76, 6.89, 3.89], [3.39, 6.63, 11.29], [4.08, 5.55, 7.25], [4.89, 11.31, 11.05], [1.37, 11.16, 9.95], [7.05, 1.51, 0.03], [9.71, 6.61, 4.76], [0.56, 4.08, 3.57], [2.44, 5.54, 2.39], [7.42, 7.61, 0.74]], "W": [[5.77, 8.35, 2.89], [3.51, 0.21, 4.33], [0.38, 0.14, 5.06], [6.86, 5.67, 8.1], [10.44, 7.5, 9.01], [11.17, 0.96, 2.31], [0.54, 0.92, 8.04], [8.2, 4.57, 5.61], [0.34, 3.42, 8.58], [0.8, 10.25, 0.71], [9.49, 7.26, 2.28], [11.45, 7.2, 6.62], [4.62, 2.44, 10.56], [9.55, 4.93, 8.25], [6.26, 1.36, 8.71], [1.1, 2.66, 5.86], [8.37, 9.72, 2.42], [7.52, 3.68, 10.26], [2.8, 4.89, 9.56], [11.03, 5.35, 1.02], [3.05, 9.39, 10.52], [8.44, 7.17, 6.76], [2.73, 7.59, 6.14], [9.69, 11.43, 6.85], [3.51, 0.34, 8.93], [6.05, 10.74, 4.13], [5.87, 5.81, 10.69], [9.85, 9.05, 5.16], [4.9, 1.51, 1.85], [7.48, 10.41, 11.08], [5.56, 10.01, 8.82], [8.96, 6.21, 10.65], [7.92, 4.99, 1.14], [7.77, 0.9, 2.5], [5.29, 8.58, 0.02], [0.62, 9.66, 7.46], [7.58, 1.55, 5.56], [9.28, 1.78, 9.15], [2.65, 4.88, 5.07], [1.88, 7.33, 8.81], [9.96, 2.46, 6.71], [0.65, 6.7, 3.78], [9.39, 2.72, 1.3], [5.19, 6.02, 1.86], [7.12, 10.29, 6.57], [9.76, 2.37, 4.11], [2.87, 8.01, 1.8], [3.76, 10.39, 1.86], [7.11, 3.51, 3.24], [2.11, 2.2, 3.14], [7.5, 8.12, 9.46], [4.4, 3.99, 3.35], [11.05, 4.75, 5.81], [3.11, 3.87, 0.76], [3.18, 2.9, 7.72], [2.44, 1.0, 0.64], [5.79, 6.19, 5.2], [11.28, 1.42, 10.86], [5.59, 3.63, 6.2], [9.8, 8.71, 0.11], [4.57, 7.38, 8.98], [10.33, 10.59, 9.66], [10.97, 9.61, 2.86], [5.01, 0.64, 6.52], [9.66, 4.74, 3.2]]}}, "density": {"method": "The volume that VASP's r²SCAN gave after the learned potential's quench.", "known_error": "Against 31 measured amorphous metals it was 3% high on average, and its root-mean-square error in a change was 9%.", "g_per_cm3": 14.2}, "resistivity": {"method": "Calculated by the Kubo–Greenwood formula, in r²SCAN without spin, by our plane-wave PAW DFT code, at 500 eV on a shifted 3×3×3 mesh. The formula's delta function is broadened to a half-width of 0.1 eV at 1/e of its height. The conductivity is averaged over the axes. The structure is VASP's relaxed one, with no thermal motion, so the temperature enters only by the Fermi function. Spin–orbit coupling, localisation beyond the cell, and a real sample's impurities, voids and surfaces are left out.", "known_error": "It narrowly missed our bar on 93 measured amorphous metals with under 40% of Mn, Fe and Co. It was about 10% low on average, and the root-mean-square error of the logarithm was 26% (32% among films), against 53% for one constant. By a split made afterwards, the 71 that are based on transition metals give 21% against 28%, with 83% of clearly different pairs in the right order, where our bar is 85%. All ten that measure over 300 µΩ cm came out at 0.4 to 0.7 of that. Only one of the 93 held nitrogen, and none was a boride or phosphide of an early transition metal.", "at_300_k_microohm_cm": 171.0, "at_other_broadenings_microohm_cm": {"0.05 eV": 164.0, "0.2 eV": 170.0, "0.4 eV": 163.0}, "notes_on_the_results": {"cautions": ["Among the checked alloys that were calculated at 100 to 200 µΩ cm, one constant did as well as this method (22%), so a small difference from another such alloy may not be real."]}}, "density_of_states": {"method": "Our sums over the same levels, in r²SCAN without spin, by our plane-wave PAW DFT code, each broadened by exp(−x²/s²) with s = 0.15 eV, and counting both spins.", "known_error": "It wasn't checked against measurements. A measured Sommerfeld coefficient is larger than the bare one, by the electrons' coupling to vibrations and spins.", "at_the_fermi_level_per_ev_and_atom": 0.52}, "run_times": ["r²SCAN ground state and Kubo–Greenwood sums in our DFT code (100 atoms): 228 s on 16 vCPUs (AMD EPYC)."]}